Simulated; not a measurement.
{"formula": "V2FeCoIr2Al2", "space_group": "P-4m2", "property": "orbital make-up of the electronic states", "method": {"name": "r²SCAN, with Löwdin's projections of the states", "program": "our DFT code", "known_error": "In our tests on 61 crystals, our DFT code and VASP agreed within 0.05 eV on a centre and 1 point on a share nine times in ten, but another choice of orbitals often changes a share by 10 to 60% of itself, and typically moves a centre by 0.1 eV, or by 0.3 for an early metal's d and 0.7 for a metal's p."}, "notes": ["Our DFT code projects the states on free atoms' orbitals, made orthogonal by Löwdin's method, and our own script averages over energy, so counts and shares are approximate.", "A shell's centre is the mean energy of the middle 80% of its filled states, over all its element's atoms, and its marks are the means around their 10% and 90% points. Its count includes its share of the bonds, so a formally empty shell has one too.", "Energies are from the Fermi level, and states are counted down to −12 eV, or −17 for V 3d and Al 3p. A shell may have gaps between its marks, so its centre is a mean and needn't be a level. Weight in a distant band can pull a mark far out, and the centre too.", "Densities of states are of both spins, and are converged to about 5%, except beside narrow peaks and in dips. Those at the Fermi level are averaged over about 0.1 eV, so beside a steep edge they take in its tail.", "The rest of the states lies in shells that aren't named, such as most elements' outer s, or in no orbital, as between the atoms. Most metals' empty p shells aren't projected on, so their neighbours' counts and shares take in part of that weight.", "These states are calculated without spin–orbit coupling, which would split Ir 5d.", "The remaining notes are on the crystal's structure and ground state.", "r²SCAN puts the magnetic metals Cr, Fe and Co too low in energy beside many of their compounds, so one that has been made can seem unstable, most of all where that element is among its competing phases.", "r²SCAN can give a metal moments that are too large, or that the real one lacks, and can choose the wrong order."], "caution": "The crystal's structure or ground state is in some doubt; see the notes after the results.", "structure": {"cell": {"a": 4.189, "c": 5.932}, "sites": [["V", "2g", 0, 0.5, 0.2444], ["Fe", "1a", 0, 0, 0], ["Co", "1c", 0.5, 0.5, 0.5], ["Ir", "1b", 0.5, 0.5, 0], ["Ir", "1d", 0, 0, 0.5], ["Al", "2g", 0, 0.5, 0.7449]], "relaxed_in": "r²SCAN", "starting_structure": "a calculated one from the Open Quantum Materials Database"}, "values": {"filled_shells": {"V 3d": {"electrons_per_atom": 3.8, "centre_eV": -2.77, "lower_mark_eV": -5.5, "upper_mark_eV": -0.6}, "Fe 3d": {"electrons_per_atom": 6.8, "centre_eV": -2.41, "lower_mark_eV": -4.6, "upper_mark_eV": -0.6}, "Co 3d": {"electrons_per_atom": 7.8, "centre_eV": -2.56, "lower_mark_eV": -4.6, "upper_mark_eV": -1.3}, "Ir 5d": {"electrons_per_atom": 8.0, "centre_eV": -4.04, "lower_mark_eV": -5.8, "upper_mark_eV": -1.8}, "Al 3p": {"electrons_per_atom": 2.6, "centre_eV": -4.24, "lower_mark_eV": -7.0, "upper_mark_eV": -1.3}}, "states_at_the_fermi_level_per_eV_per_atom": 0.52, "mean_states_per_eV_per_atom_in_ranges_from_the_fermi_level": {"−1.5 to 0 eV": 0.61, "−0.3 to 0 eV": 0.42, "0 to 0.3 eV": 0.59, "0 to 1.5 eV": 1.17}, "shares_at_the_fermi_level_percent": {"V 3d": 45, "Fe 3d": 21, "Ir 5d": 13, "Al 3p": 8, "Co 3d": 7, "the rest": 6}, "states_at_the_fermi_level_per_eV_per_atom_of_its_element": {"V 3d": 0.94, "Fe 3d": 0.87, "Co 3d": 0.29, "Ir 5d": 0.27, "Al 3p": 0.17}}, "ground_state": {"method": "r²SCAN", "program": "our DFT code", "energy_above_hull_meV_per_atom": 43, "magnetic_order": "ferrimagnetic", "kind_of_order_is_decided_in_this_method": false}, "notes_on_the_results": {"notes": ["Within 1.5 eV of the Fermi level the density of states, per eV and atom and averaged over about 0.1 eV, is highest (1.95) at +1.30 eV. Within 1.5 eV of the Fermi level it is lowest (0.35) at −1.05 eV.", "The remaining notes are on the crystal's structure and ground state.", "The magnetic order is undecided, since the lowest states are too close to rank with confidence."]}, "run_times": {"this_property": ["Our DFT code, r²SCAN single point with density of states (8 atoms, 486 k-points, 2,816-point k-mesh for the density of states, spin-polarised): 41 s on 16 vCPUs (AMD EPYC)."]}}